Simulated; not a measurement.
{"formula": "VFeNiGa", "space_group": "I-4m2", "property": "magnetic moments under pressure", "method": {"name": "r²SCAN, from cells of slightly less and more volume with the shape and atoms relaxed, at 0 K", "program": "dft", "known_error": "In our tests of r²SCAN on three strongly magnetic metals, the net moment's fall with pressure was within 12% of the measured one in two of them, but three times too small in YFe₂, and in 29 crystals whose d ln m/d ln V was 1 or more, another meta-GGA found no magnetic order in half, and typically differed by a factor of two in the rest."}, "notes": ["The remaining notes are on the crystal's structure and ground state.", "r²SCAN puts the magnetic metals Cr, Fe and Co too low in energy beside many of their compounds, so one that has been made can seem unstable, most of all where that element is among its competing phases.", "r²SCAN can give a metal moments that are too large, or that the real one lacks, and can choose the wrong order."], "caution": "The crystal's structure or ground state is in some doubt; see the notes after the results.", "values": {"log_moment_slope_with_log_volume": null, "hydrostatic_bulk_modulus_GPa": null}, "structure": {"cell": {"a": 4.062, "c": 5.824}, "sites": [["V", "2a", 0, 0, 0], ["Fe", "2c", 0, 0.5, 0.25], ["Ni", "2d", 0, 0.5, 0.75], ["Ga", "2b", 0, 0, 0.5]], "relaxed_in": "r²SCAN", "starting_structure": "a calculated one from the Alexandria database"}, "ground_state": {"method": "r²SCAN", "program": "dft", "energy_above_hull_meV_per_atom": 38, "magnetic_order": "antiferromagnetic"}, "notes_on_the_results": {"notes": ["The moments end in another state, even with no strain, so the numbers that follow may be far off, and don't count as results. With 2% less and more volume (steps of 0.02 in ln V), and the shape and atoms relaxed, in the same magnetic order, the pressure changes by +3.91 and −3.55 GPa, which is a bulk modulus of 186 GPa. Each 1% of volume changes a by 0.32% and c by 0.36%. The integral of the spin density's size, which is 0.69 μB per atom, changes by −3.10% when squeezed and by +2.98% when stretched, so d ln m/d ln V is 1.52.", "The remaining notes are on the crystal's structure and ground state.", "The crystal's relaxation moved far from the starting structure.", "The crystal's structure is within 0.1 Å of space group F-43m."]}, "run_times": {"this_property": ["r²SCAN relaxation in a fixed cell, 7 runs (8 atoms, 864 k-points, spin-polarised): from 23 s (1 step) to 2.0 min (4 steps) on 16 vCPUs (Intel Xeon), summing to 9.5 min."]}}